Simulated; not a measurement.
{"formula": "ZrSeSBr2", "space_group": "P-1", "property": "refractive index and optical absorption", "method": {"name": "r²SCAN+rVV10 by independent particles, moved to HSE06's gap, without excitons, local fields, phonons or spin–orbit coupling", "program": "dft", "known_error": "In our tests on 54 crystals with direct gaps over 1.2 eV, it missed the refractive index measured below the gap by 3% on average, while Abbe numbers were about a quarter too high, and absorption near the edge was often only half the measured."}, "notes": ["Local fields would lower the index and the absorption most for light polarised perpendicular to its layers. In our tests on four layered semiconductors, that index less the one within the layers was 0.2 to 0.6 too high, so a large birefringence may be half the real one, and a small one many times too small or of the wrong sign.", "The onsets share the error of HSE06's gap. In our tests on 150 semiconductors to which it gave 1 to 4 eV, HSE06 missed the measured gap by 0.3 eV on average, and was up to about 1 eV too narrow in ionic ones.", "Coordinates of k are in the reciprocal axes of the conventional cell.", "The remaining notes are on the crystal's structure and ground state.", "The gap in r²SCAN+rVV10 is typically 20 to 30% too narrow, by our tests."], "values": {"refractive_index_at_long_wavelengths": 2.36, "electronic_permittivity": 5.58, "refractive_index_at_589_nm": 2.55, "refractive_index_at_589_nm_by_polarisation": {"at 15° from a": 2.49, "at 42° from b": 2.57, "at 27° from c": 2.59}, "birefringence_at_long_wavelengths": 0.071, "birefringence_at_589_nm": 0.097, "abbe_number": null, "onset_of_direct_absorption_at_1_per_μm_eV": 2.31, "onset_above_band_gap_eV": 0.18, "onset_of_direct_absorption_at_10_per_μm_eV": 3.51, "direct_absorption_at_589_nm_per_μm": 0, "efficiency_of_an_ideal_solar_cell_0.5_μm_thick_by_direct_absorption_percent": 14.5}, "structure": {"cell": {"a": 6.764, "b": 6.998, "c": 7.371, "alpha": 67.93, "beta": 66.68, "gamma": 61.13}, "sites": [["Zr", "2i", 0.1387, 0.2187, 0.0009], ["Se", "2i", 0.0739, 0.5824, 0.6713], ["S", "2i", 0.2353, 0.4738, 0.1041], ["Br", "2i", 0.1897, 0.9766, 0.7596], ["Br", "2i", 0.3978, 0.8549, 0.24]], "relaxed_in": "r²SCAN+rVV10", "starting_structure": "a calculated one from the Open Quantum Materials Database"}, "ground_state": {"method": "r²SCAN+rVV10", "program": "dft", "energy_above_hull_meV_per_atom": 11, "magnetic_order": "none"}, "notes_on_the_results": {"notes": ["Every transition is moved up by 0.60 eV, which makes the least direct gap 2.28 eV, as in HSE06. The band gap in HSE06 is 2.13 eV, and without phonons nothing is absorbed between the two.", "The transition across r²SCAN+rVV10's least direct gap, at a point near k = (0.39, 0.16, −0.33), is weak: its Kane energy 2|p|²/m is 0.06 eV, as a mean over polarisations. The first transition at that point whose mean Kane energy is 1 eV or more lies 2.38 eV higher.", "Some polarisation reaches 1 per μm at 2.28 eV, and at 2.41 eV all of them do, a spread of 0.13 eV. The first polarisation lies at 12° from c and the last at 57° from b, 83° apart.", "Up to 9 eV, the mean ε₂, smoothed by 0.1 eV, has peaks of 1.1 at 2.6 eV and 9.6 at 5.3 eV.", "The mean index rises by 0.1727 from 656 to 486 nm, for an Abbe number of 9.0, which doesn't count, since the crystal absorbs at or near those wavelengths.", "Sunlight (AM1.5G) offers 11.8 mA/cm² above the band gap of 2.13 eV, of which a film 500 nm thick on a mirror, with no reflection at its front, absorbs 8.6 by direct transitions. With only the radiative loss of a perfect absorber with that gap, a film's efficiency would be 14.5%."]}, "run_times": {"this_property": ["HSE06 single point with band energies (10 atoms, 48 k-points, bands at 6 k-points): 17 s on 16 vCPUs (AMD EPYC).", "r²SCAN+rVV10 single point with independent-particle optics (10 atoms, 4×4×4 k-mesh, 108 bands, k·p interpolation between the k-points): 38 s on 4 vCPUs (AMD EPYC).", "r²SCAN+rVV10 single point with independent-particle optics (10 atoms, 4×4×4 k-mesh, 1 k-point for the optics, 29 empty bands): 28 s on 4 vCPUs (AMD EPYC).", "Together these used 8.9 vCPU-minutes."]}}